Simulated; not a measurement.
{"material": "amorphous SiO₂/largely crystalline HfO₂ with an oxide layer of 50% Eu and 50% Lu, at 10.9×10¹⁴ cations/cm²", "family": "thinner and thicker dipole layers between amorphous silica and largely crystalline hafnia", "design": {"dopant": "Eu", "codopant": "Lu", "share": 50, "cations": 12}, "added_cations_1e14_per_cm2": {"Eu": 5.44, "Lu": 5.44}, "method": "Learned potentials made this structure. NEP89 quenched the two films, and PET-MAD relaxed them, and then, with every mass set to 25 u, melted the middle of the stack at 5000 K, held it at 3200 K for 4.5 ps, cooled it to 1400 K in 9 ps and then to 100 K, and relaxed it. r²SCAN in VASP at 420 eV (PAW, Γ point, dipole correction) then relaxed it for up to 12 steps, towards 0.12 eV/Å. Atoms tagged 0 stayed where the potentials put them, and those tagged 2 moved as one body. A threshold shift is the vacuum step of a blank, which is the same stack with a layer of HfO₂, less this stack's. The learned potential is poor for open 4f shells, so it melted Y in place of Eu, and only the DFT relaxation tells the two apart. There Eu is trivalent, with its 4f electrons held in the core, so their levels are left out of the gap. Our DFT code has no PAW file of Eu, Gd or Yb with 4f in the core, so VASP calculated these cells. The undoped ones are our DFT code's. The blank's layer has as many cations as this one. What HSE06 adds to the blank is taken from a blank with eight. No cell was tested for whether bonds still join the silica to the hafnia.", "check_against_measurements": "At this dose the method failed its check. With La, Al and Y, mean shifts from the blank were 0.37 V off, where predicting no shift gives 0.29, though the three came out in the measured order. From the stack with no layer, which wasn't the check's zero, they were 0.20 V off. The measured values were interpolated or scaled from other doses, and the other elements and quantities are unchecked at this one. No measured shift was compared for Eu. No measured shift was compared for Lu.", "limits": "There is no silicon channel, gate metal or fixed charge, and the layer was put at the interface by hand. The potentials have no explicit long-range electrostatics. PET-MAD's energies favour large dipoles more than r²SCAN's do, so it probably exaggerates differences between layers. The slab's free faces can set its gap. The melt's height is fixed by an assumed volume for each oxide, which the added thickness mostly repeats.", "note": "This is one small glass. Its step scatters from glass to glass by 0.6 to 1.2 V, depending on the layer, so only the mean of many is a prediction. A state's shares are of its weight inside VASP's PAW spheres, and another division would give other shares.", "zero_of_the_shifts": "The blank only adds HfO₂ to HfO₂, which should shift nothing, yet its vacuum step lies 0.41 ± 0.05 V from that of the stack with no layer, for an unknown cause. So the zero of these shifts is unsure by about that much, and those from the blank were mostly more negative than the measured ones.", "threshold_shift_of_all_cells_V": {"mean": -0.545, "standard_error": 0.083, "cells": 128, "mean_from_the_stack_with_no_layer": -0.135}, "r2SCAN": {"vacuum_step_hafnia_less_silica_eV": 0.244, "slab_gap_eV": 3.931, "highest_filled_state_shares": {"O": 0.95, "Si": 0.0, "Hf": 0.05, "Eu": 0.0, "Lu": 0.0}, "lowest_empty_state_shares": {"O": 0.48, "Si": 0.28, "Hf": 0.02, "Eu": 0.09, "Lu": 0.14}, "threshold_shift_V": -2.16, "largest_force_left_eV_per_angstrom": 0.189, "dopants": {"Eu": {"effective_coordination_number": 5.48, "oxygen_bond_angstrom": 2.318, "share_of_its_oxygens_on_Si": 0.35, "share_of_its_oxygens_on_Hf": 0.54}, "Lu": {"effective_coordination_number": 4.76, "oxygen_bond_angstrom": 2.152, "share_of_its_oxygens_on_Si": 0.42, "share_of_its_oxygens_on_Hf": 0.46}}, "Si_O_Si_bridges": 42, "oxygens_on_one_Si": 12, "O_O_bonds": 0}, "structure_from_the_learned_potentials": {"cell_angstrom": [10.5, 10.5, 30.0], "elements": "O Si Si Si O O O Si O O O Si Si O Si O Si Si Si O Si O O Si O O O Si Si O O O O O Si O O Si O O Si O O O O Si O O Si O O O O Si O Si O O O Si Si O O Si O O O O O O O O O O O O O O O Hf O O O Hf O O O Hf O O Hf O Hf O O O O Hf O O O Hf O O Hf O O Hf Hf Hf O O O Hf O Hf O O O O O Hf Hf Hf Hf O O O Hf Hf O O Hf O O O Hf Hf Hf O Hf O O O O O O Eu O Lu Eu O O O Lu O Lu O Eu Lu O Lu Eu O O O O Eu Eu O O O O Lu", "tags": "001111000001101110010001101001100011101001111100110101001111100011011110122121111112121212212111211222211221211221212212121221111222122211212221111111111111111111111111111111", "positions_angstrom": [[3.377, 3.662, 5.749], [4.443, 4.417, 6.732], [7.192, 6.556, 8.93], [5.406, 3.262, 12.236], [8.007, 7.844, 13.253], [1.797, 10.248, 10.595], [4.053, 10.207, 8.197], [3.452, 9.07, 7.194], [10.32, 10.194, 5.562], [0.429, 7.787, 6.845], [9.6, 4.135, 7.06], [4.091, 8.097, 11.865], [4.887, 9.897, 9.598], [0.727, 4.237, 5.105], [9.933, 2.866, 15.196], [4.384, 0.491, 10.643], [1.265, 8.738, 10.945], [1.226, 7.245, 8.194], [0.24, 4.218, 8.179], [2.279, 5.629, 13.27], [5.361, 7.169, 6.677], [0.87, 9.965, 8.017], [9.397, 2.346, 5.071], [9.006, 8.929, 12.605], [10.482, 1.457, 10.02], [4.699, 8.564, 6.29], [8.401, 3.0, 11.063], [9.644, 3.925, 5.473], [10.428, 0.563, 8.692], [10.437, 8.592, 11.9], [9.104, 10.134, 9.028], [4.219, 6.012, 6.61], [7.773, 5.666, 7.704], [6.551, 6.678, 5.685], [2.877, 0.954, 11.086], [5.141, 3.252, 10.619], [10.216, 4.002, 9.653], [0.819, 9.331, 6.517], [5.71, 1.843, 12.89], [2.749, 7.837, 8.032], [1.814, 3.294, 5.951], [8.023, 7.805, 9.577], [2.862, 1.063, 12.669], [4.687, 9.011, 13.047], [6.7, 4.239, 12.476], [3.496, 5.294, 12.297], [6.019, 4.172, 6.34], [0.948, 5.666, 8.29], [7.919, 9.412, 9.796], [6.491, 10.033, 9.372], [9.992, 1.498, 7.439], [2.455, 8.086, 11.826], [1.41, 1.772, 5.541], [3.739, 3.595, 9.836], [2.364, 9.515, 6.066], [7.235, 5.285, 6.195], [4.525, 6.554, 12.172], [2.73, 2.316, 10.117], [0.823, 7.846, 9.665], [10.038, 2.824, 10.741], [7.809, 4.595, 11.355], [4.112, 3.984, 8.257], [5.928, 7.349, 8.205], [10.37, 1.303, 5.857], [7.138, 5.432, 10.126], [0.383, 3.092, 12.036], [1.483, 3.366, 7.549], [8.109, 9.764, 11.432], [4.615, 8.479, 10.364], [8.919, 5.445, 12.139], [3.091, 4.845, 10.73], [8.346, 4.826, 5.078], [6.578, 6.52, 15.402], [3.438, 5.341, 23.111], [10.437, 0.09, 23.108], [8.711, 1.252, 21.219], [6.936, 7.868, 22.921], [3.474, 2.293, 19.051], [6.008, 3.965, 17.332], [3.523, 7.28, 20.615], [8.758, 6.921, 21.309], [1.975, 1.363, 21.22], [4.933, 1.416, 21.257], [10.438, 3.867, 24.497], [1.442, 9.264, 20.278], [8.686, 2.573, 24.868], [0.489, 1.258, 18.908], [1.687, 1.203, 23.391], [7.879, 8.782, 16.875], [5.186, 7.825, 24.876], [3.438, 3.865, 24.494], [6.827, 10.452, 14.344], [5.189, 1.202, 23.391], [7.367, 6.375, 18.693], [1.649, 6.594, 21.259], [9.575, 3.649, 19.61], [3.436, 2.614, 22.907], [0.557, 9.826, 18.354], [6.664, 0.864, 16.999], [1.691, 5.013, 24.928], [3.437, 0.087, 23.105], [8.687, 6.459, 23.408], [1.686, 2.573, 24.861], [2.634, 7.031, 18.797], [8.92, 7.267, 17.912], [8.688, 10.27, 24.925], [10.438, 5.343, 23.115], [3.329, 3.161, 20.877], [10.436, 9.122, 24.503], [3.24, 0.122, 20.049], [3.56, 4.96, 20.057], [5.187, 2.572, 24.863], [10.43, 2.618, 22.91], [0.024, 7.781, 20.78], [5.188, 5.012, 24.926], [1.589, 5.287, 19.3], [10.428, 7.869, 22.922], [8.684, 7.826, 24.883], [2.594, 10.157, 18.105], [6.936, 2.616, 22.908], [4.992, 7.902, 18.262], [8.687, 1.206, 23.393], [5.265, 2.134, 17.739], [5.189, 6.454, 23.404], [6.939, 3.865, 24.496], [10.41, 6.426, 19.201], [5.237, 6.547, 21.293], [7.065, 9.584, 19.795], [6.785, 0.979, 20.5], [3.437, 9.121, 24.5], [6.939, 5.341, 23.113], [1.688, 10.268, 24.922], [10.438, 2.28, 20.618], [5.186, 10.268, 24.923], [1.684, 7.826, 24.875], [8.689, 5.014, 24.929], [3.217, 8.409, 16.964], [6.186, 9.498, 17.85], [6.937, 9.12, 24.502], [1.434, 3.771, 20.704], [1.687, 6.455, 23.405], [6.938, 0.088, 23.108], [3.435, 7.866, 22.919], [4.244, 9.1, 20.664], [1.024, 8.044, 16.89], [10.26, 10.347, 16.569], [9.374, 10.044, 13.717], [4.136, 0.49, 14.367], [3.404, 6.591, 16.147], [8.36, 0.514, 15.846], [8.511, 6.025, 14.521], [2.644, 9.559, 15.271], [10.18, 4.385, 14.607], [9.294, 5.812, 16.655], [6.183, 8.418, 14.473], [1.611, 4.364, 17.532], [8.158, 3.938, 18.143], [4.2, 4.007, 12.983], [1.233, 5.917, 15.906], [7.685, 1.106, 12.827], [5.012, 9.229, 16.117], [0.405, 5.032, 12.716], [1.928, 2.145, 17.23], [6.907, 2.425, 19.223], [0.032, 7.012, 14.377], [9.069, 2.772, 16.594], [5.084, 0.392, 18.903], [5.381, 6.004, 17.113], [0.618, 9.136, 14.918], [0.884, 2.218, 15.368], [9.57, 8.8, 19.216], [3.932, 1.842, 16.251], [8.847, 2.085, 14.238], [6.908, 7.615, 20.676]]}, "structure_after_r2SCAN": {"cell_angstrom": [10.5, 10.5, 30.0], "elements": "O Si Si Si O O O Si O O O Si Si O Si O Si Si Si O Si O O Si O O O Si Si O O O O O Si O O Si O O Si O O O O Si O O Si O O O O Si O Si O O O Si Si O O Si O O O O O O O O O O O O O O O Hf O O O Hf O O O Hf O O Hf O Hf O O O O Hf O O O Hf O O Hf O O Hf Hf Hf O O O Hf O Hf O O O O O Hf Hf Hf Hf O O O Hf Hf O O Hf O O O Hf Hf Hf O Hf O O O O O O Eu O Lu Eu O O O Lu O Lu O Eu Lu O Lu Eu O O O O Eu Eu O O O O Lu", "tags": "001111000001101110010001101001100011101001111100110101001111100011011110122121111112121212212111211222211221211221212212121221111222122211212221111111111111111111111111111111", "positions_angstrom": [[3.377, 3.662, 5.749], [4.443, 4.417, 6.732], [7.181, 6.558, 8.921], [5.428, 3.361, 12.233], [7.979, 7.881, 13.093], [1.855, 10.271, 10.477], [4.053, 10.207, 8.197], [3.452, 9.07, 7.194], [10.32, 10.194, 5.562], [0.429, 7.787, 6.845], [9.6, 4.135, 7.06], [4.121, 8.106, 11.822], [4.912, 9.925, 9.572], [0.727, 4.237, 5.105], [9.96, 2.904, 14.915], [4.442, 0.546, 10.6], [1.301, 8.791, 10.897], [1.226, 7.245, 8.194], [0.24, 4.218, 8.179], [2.278, 5.682, 13.262], [5.361, 7.169, 6.677], [0.87, 9.965, 8.017], [9.397, 2.346, 5.071], [8.982, 8.979, 12.496], [10.439, 1.442, 10.034], [4.699, 8.564, 6.29], [8.364, 3.0, 11.01], [9.644, 3.925, 5.473], [10.428, 0.563, 8.692], [10.452, 8.752, 11.813], [9.106, 10.113, 8.944], [4.219, 6.012, 6.61], [7.773, 5.666, 7.704], [6.551, 6.678, 5.685], [2.909, 0.981, 11.018], [5.124, 3.349, 10.624], [10.17, 3.989, 9.618], [0.819, 9.331, 6.517], [5.73, 1.934, 12.822], [2.749, 7.837, 8.032], [1.814, 3.294, 5.951], [8.026, 7.8, 9.548], [2.852, 1.083, 12.586], [4.773, 8.98, 12.986], [6.732, 4.337, 12.456], [3.481, 5.322, 12.285], [6.019, 4.172, 6.34], [0.948, 5.666, 8.29], [7.914, 9.414, 9.714], [6.499, 10.033, 9.257], [9.992, 1.498, 7.439], [2.474, 8.15, 11.81], [1.41, 1.772, 5.541], [3.72, 3.626, 9.831], [2.364, 9.515, 6.066], [7.235, 5.285, 6.195], [4.516, 6.547, 12.054], [2.742, 2.323, 10.038], [0.838, 7.832, 9.668], [10.017, 2.834, 10.735], [7.8, 4.6, 11.264], [4.112, 3.984, 8.257], [5.928, 7.349, 8.205], [10.37, 1.303, 5.857], [7.052, 5.422, 10.077], [0.396, 3.195, 11.975], [1.483, 3.366, 7.549], [8.083, 9.8, 11.322], [4.627, 8.51, 10.322], [8.954, 5.487, 11.906], [3.009, 4.837, 10.741], [8.346, 4.826, 5.078], [6.522, 6.558, 15.249], [3.437, 5.364, 22.781], [10.436, 0.113, 22.778], [8.727, 1.289, 20.923], [6.935, 7.892, 22.591], [3.519, 2.32, 18.803], [6.091, 3.962, 17.076], [3.529, 7.367, 20.329], [8.756, 6.957, 20.991], [1.976, 1.405, 20.925], [4.929, 1.453, 20.965], [10.437, 3.89, 24.166], [1.466, 9.258, 20.005], [8.685, 2.597, 24.538], [0.46, 1.27, 18.677], [1.686, 1.227, 23.06], [7.864, 8.822, 16.578], [5.185, 7.849, 24.546], [3.437, 3.889, 24.163], [6.801, 10.536, 14.212], [5.188, 1.226, 23.06], [7.394, 6.406, 18.447], [1.653, 6.617, 20.938], [9.576, 3.701, 19.353], [3.435, 2.638, 22.577], [0.584, 9.854, 18.118], [6.696, 0.916, 16.791], [1.69, 5.037, 24.597], [3.436, 0.111, 22.775], [8.686, 6.482, 23.078], [1.685, 2.596, 24.531], [2.667, 7.07, 18.498], [8.921, 7.313, 17.65], [8.686, 10.293, 24.594], [10.437, 5.366, 22.785], [3.342, 3.221, 20.585], [10.435, 9.146, 24.173], [3.287, 0.186, 19.812], [3.583, 4.991, 19.725], [5.186, 2.595, 24.532], [10.429, 2.642, 22.579], [0.025, 7.805, 20.479], [5.187, 5.036, 24.596], [1.604, 5.34, 19.037], [10.427, 7.893, 22.592], [8.684, 7.85, 24.553], [2.613, 10.229, 17.886], [6.935, 2.64, 22.578], [5.03, 7.984, 18.092], [8.686, 1.23, 23.063], [5.302, 2.182, 17.543], [5.188, 6.478, 23.074], [6.938, 3.889, 24.166], [10.438, 6.479, 18.881], [5.23, 6.598, 20.978], [7.116, 9.628, 19.546], [6.806, 1.013, 20.256], [3.436, 9.145, 24.17], [6.938, 5.365, 22.783], [1.687, 10.292, 24.591], [10.443, 2.329, 20.339], [5.185, 10.292, 24.592], [1.684, 7.85, 24.545], [8.688, 5.038, 24.598], [3.237, 8.483, 16.777], [6.219, 9.565, 17.646], [6.936, 9.144, 24.172], [1.454, 3.806, 20.386], [1.686, 6.479, 23.074], [6.937, 0.112, 22.778], [3.434, 7.89, 22.589], [4.28, 9.159, 20.411], [1.051, 8.143, 16.653], [10.278, 10.423, 16.353], [9.279, 10.129, 13.589], [4.274, 0.564, 14.285], [3.43, 6.716, 15.892], [8.39, 0.598, 15.667], [8.421, 5.958, 14.299], [2.698, 9.648, 15.12], [10.22, 4.425, 14.356], [9.298, 5.866, 16.409], [6.268, 8.493, 14.437], [1.622, 4.41, 17.28], [8.174, 3.978, 17.902], [4.22, 4.077, 13.0], [1.274, 5.977, 15.638], [7.645, 1.119, 12.694], [5.022, 9.314, 15.958], [0.431, 5.19, 12.519], [1.886, 2.165, 16.973], [6.936, 2.466, 18.996], [-0.025, 7.053, 14.068], [9.134, 2.844, 16.35], [5.12, 0.433, 18.673], [5.314, 6.002, 16.988], [0.671, 9.241, 14.656], [0.878, 2.186, 15.036], [9.579, 8.833, 18.931], [3.968, 1.942, 16.062], [8.804, 2.166, 14.009], [6.907, 7.65, 20.381]]}, "run_times": ["melt and quench of 2 cells with the learned potential PET-MAD, 64 runs (174 atoms): 2,977 to 5,186 s each on 4 vCPUs (AMD EPYC, Intel Xeon).", "r²SCAN relaxation in VASP, 128 runs (174 atoms): 2,202 to 7,858 s each on 16 vCPUs (AMD EPYC, Intel Xeon).", "HSE06 single point in VASP, 4 runs (174 atoms): 1,638 to 2,605 s each on 16 vCPUs (AMD EPYC, Intel Xeon)."]}